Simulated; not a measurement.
{"formula": "In2Ge2O7", "space_group": "Fd-3m", "property": "lattice thermal conductivity", "of": {"temperature_K": 300}, "method": {"name": "the phonons' Boltzmann equation with three-phonon, four-phonon and isotope scattering, and wave-like tunnelling between branches, on forces from r²SCAN", "program": "The DFT code, phono3py 4.13 and FourPhonon 1.3, with our own scripts for the force constants", "known_error": "In our test of r²SCAN near 300 K on 7 crystals with such strongly damped phonons, it was typically a factor of 1.4 from the measured value, and mostly too low."}, "notes": ["The crystal is taken as perfectly ordered, and any mixing of its elements on one kind of site, as in a solid solution, would usually lower the conductivity, and greatly if their masses differ widely.", "The conductivity is a mean over directions, for the perfect lattice as it is at 0 K, whether or not that survives to this temperature.", "The force constants were fitted to the forces in 32 randomly displaced supercells, with Born charges found by perturbation theory with r²SCAN.", "The strongest bonds set the cubic forces' share, which says little of a loosely held atom.", "The carriers' medians are weighted by the heat that each mode carries, and that of the free path needn't be the product of the other two. These medians follow whichever modes still carry the heat, so more scattering can raise them.", "Branches are counted from the lowest at each wavevector.", "The phonons' mesh has 343 wavevectors, and a listed mode's share of the heat is that of all its equivalent wavevectors together. The modes nearest Γ also stand for the longer waves that the mesh misses, so their shares, and those of the lowest frequencies, depend on the mesh. The four-phonon rates are sampled at random, so the lifetime and share of a mode that is scattered mostly that way can be far off.", "Tunnelling between branches is in the conductivity, and is left out of the shares of the heat and of the medians. Tunnelling isn't calculated again for any figure in grains, with one isotope or without four-phonon scattering.", "The grains' walls are taken to scatter every phonon.", "Wavevectors q are in the reciprocal axes of the conventional cell.", "The remaining notes are on the crystal's structure and ground state.", "The gap of an oxide of Zn, Cd, In or tetravalent Sn in r²SCAN is often half the real one."], "caution": "Some of these results are doubtful; see the notes after them.", "values": {"conductivity_W_per_m_K": 2.6, "isotopically_pure_conductivity_W_per_m_K": 2.7, "conductivity_in_100_nm_grains_W_per_m_K": 2.3, "lattice_thermal_diffusivity_mm2_per_s": 0.91, "isochoric_heat_capacity_MJ_per_m3_K": 2.92, "heat_carriers": {"median_free_path_nm": 6.0, "median_speed_km_per_s": 3.6, "median_lifetime_ps": 1.5, "percent_of_heat_capacity_that_carries_half_the_heat": 0.51}, "frequency_below_which_heat_is_carried_cm-1": {"50%": 79, "90%": 374}, "percent_of_heat_by_frequency_cm-1": {"0 to 100": 58, "100 to 200": 18, "200 to 300": 10, "300 to 400": 5, "400 to 500": 4, "500 to 600": 2, "over 600": 4}, "percent_of_heat_by_branch": {"1": 14, "2": 13, "3": 2, "4": 4, "5": 2, "6": 25, "7 to 66": 40}, "modes_that_carry_the_most_heat": [{"branch": 6, "at": "q = (2/7, 0, 0)", "equivalent_wavevectors": 6, "frequency_cm-1": 74, "speed_km_per_s": 7.0, "lifetime_ps": 12, "percent_of_heat": 17.7}, {"branch": 2, "at": "q = (1/7, 1/7, 1/7)", "equivalent_wavevectors": 8, "frequency_cm-1": 34, "speed_km_per_s": 3.8, "lifetime_ps": 15, "percent_of_heat": 9.4}, {"branch": 1, "at": "q = (1/7, 1/7, 1/7)", "equivalent_wavevectors": 8, "frequency_cm-1": 34, "speed_km_per_s": 3.8, "lifetime_ps": 15, "percent_of_heat": 9.4}, {"branch": 6, "at": "q = (2/7, 2/7, 0)", "equivalent_wavevectors": 12, "frequency_cm-1": 93, "speed_km_per_s": 5.7, "lifetime_ps": 2.9, "percent_of_heat": 4.7}, {"branch": 7, "at": "q = (3/7, 1/7, 1/7)", "equivalent_wavevectors": 24, "frequency_cm-1": 108, "speed_km_per_s": 4.6, "lifetime_ps": 1.3, "percent_of_heat": 2.5}, {"branch": 4, "at": "q = (1/7, 1/7, 1/7)", "equivalent_wavevectors": 8, "frequency_cm-1": 58, "speed_km_per_s": 6.5, "lifetime_ps": 1.1, "percent_of_heat": 2.0}, {"branch": 6, "at": "q = (2/7, 2/7, 2/7)", "equivalent_wavevectors": 8, "frequency_cm-1": 108, "speed_km_per_s": 5.0, "lifetime_ps": 2.2, "percent_of_heat": 1.7}, {"branch": 1, "at": "q = (2/7, 2/7, 0)", "equivalent_wavevectors": 12, "frequency_cm-1": 46, "speed_km_per_s": 3.2, "lifetime_ps": 2.9, "percent_of_heat": 1.5}], "heat_capacity_weighted_anharmonic_linewidth_percent_of_frequency": 5.5, "cubic_forces_at_classical_thermal_displacements_percent_of_harmonic": 12, "four_phonon_percent_of_heat_carrying_phonons_scattering": 16, "tunnelling_percent_of_conductivity": 35}, "structure": {"origin_choice": 2, "cell": {"a": 9.738}, "sites": [["In", "16c", 0, 0, 0], ["Ge", "16d", 0.5, 0.5, 0.5], ["O", "8a", 0.125, 0.125, 0.125], ["O", "48f", 0.4214, 0.125, 0.125]], "relaxed_in": "r²SCAN", "starting_structure": "a calculated one from the Materials Project"}, "ground_state": {"method": "r²SCAN", "program": "dft", "energy_above_hull_meV_per_atom": 0, "magnetic_order": "none"}, "notes_on_the_results": {"notes": ["The conductivity would be 20% higher without four-phonon scattering, and unchanged in the relaxation-time approximation.", "Our own correction for the longest sound waves, which phono3py's mesh samples poorly, gives 11% of the conductivity.", "At 300 K its phonons are strongly damped. Heat then also shifts their frequencies, which is left out, and can change the value by a third or more.", "A separate calculation of its harmonic spectrum, by frozen waves, found no imaginary mode at its own wavevectors."]}, "run_times": {"this_property": ["Drawing of randomly displaced supercells: 2 s on 4 vCPUs (AMD EPYC).", "r²SCAN single point, 24 runs: from 7 s (110 atoms, 2 k-points) to 26 s (110 atoms, 2×2×2 k-mesh) on 16 vCPUs (AMD EPYC), summing to 4.8 min.", "r²SCAN single point, 12 runs: from 16 s to 23 s (both of those: 88 atoms, 2 k-points) on 4 vCPUs, summing to 3.8 min.", "r²SCAN DFPT permittivity and Born charges with their ground state (22 atoms, 4×4×4 k-mesh, 4×4×4 k-mesh for the density and further k-points of its own for the field's response): 1.9 min on 4 vCPUs (Intel Xeon Platinum 8259CL).", "phono3py and FourPhonon, phonon Boltzmann transport with three-phonon scattering and randomly sampled four-phonon processes, after a fit of force constants to given forces (22 atoms, 343 three-phonon q-points): 61 s on 16 vCPUs (AMD EPYC).", "Together these used 1.9 vCPU-hours."]}}